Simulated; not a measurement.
{"title": "Selective deposition: a molecule's loss from a full layer of butanal on bare Mo(110), by H₂O [water]", "notation": "A star marks what is bound to the surface. Where an atom or a bond is called the face's, it may be the layer's.", "scope": "Only a few sorts of loss were searched, and “the by-product” is whatever leaves the layer. The co-reactant has to react within the layer. Any that splits elsewhere on the metal and diffuses in is left out. No other isomer of what leaves was searched.", "series": [{"series": "Selective deposition: a molecule's loss from a layer of butanal on each surface, by H₂O [water]", "what_changes": "the surface"}, {"series": "Selective deposition: a molecule's loss from a layer of each inhibitor on bare Mo(110), by H₂O [water]", "what_changes": "the inhibitor"}, {"series": "Selective deposition: a molecule's loss from a layer of butanal on bare Mo(110), by each co-reactant", "what_changes": "the co-reactant"}], "method": {"slab": "The slab was cut from the bulk crystal, with 4 atomic layers. The lowest 2 are held at the bulk's places. Its pattern was then repeated in a wider cell. It carries a layer of C₄H₇O from butanal, held by O–Mo and C–Mo bonds (butanal → C₄H₇O* + ½ H₂), with 9 in the cell, or 5.9 per nm². Learned potentials proposed that packing, and it's full by our own criterion. For each sort of loss up to three molecules were tried, from the half that the potential finds better held (or the nearest pairs, for a disulfide), and the easiest is given. A weaker one may go sooner, and the last ones later. For this record DFT relaxed all but the 44 held atoms of the slab's 196 (Mo₈₈C₃₆H₆₃O₉), in a periodic cell of 12.96 by 13.34 Å at 117° (1.54 nm²) that is 30 Å high.", "dft": "Plane-wave PAW DFT, with a cutoff of 540 eV (around which the plane waves fade out), a 2×2 mesh of k-points shifted from Γ by 0.5 and 0.5 of a step, Gaussian smearing of 0.2 eV and a dipole correction. Each gas is one molecule in a box, at the same cutoff. Structures were converged on r²SCAN+rVV10's own forces, to 0.03 eV/Å unless a doubt says otherwise, by our optimiser, in which a learned potential only chooses the next point. Each energy is then a single point with a search for lower electronic states, magnetic ones included. The values in optB88-vdW, rev-vdW-DF2 and RPBE are such single points on r²SCAN+rVV10's structures, and not those methods' own minima or saddles. RPBE has no dispersion term, so can put a state that dispersion binds, as it does a large adsorbed molecule, far too high.", "search_for_poses": "The bound state is the lowest unreacted one that the searches for reactions met, so only places near the reacting sites were tried.", "search_for_reactions": "The sorts of reaction were chosen by rule, from the molecule's groups and the face's sites. Each was searched with the potential PET-MAD (PET-MAD-S 1.6, learned from r²SCAN without spin), with D3(BJ) added, from many docked starts at a few sites of each kind, by climbing from half-made bonds and by driving them. DFT followed the likeliest paths of the likeliest sorts, going by their tops and by how firmly their products are held. A product is its own path's, and a lower one may lie at another site. A saddle has a negative curvature in DFT, and was followed down on both sides. No barrier was searched for between the gas, the bound state and a path's own start. A lower path, or another reaction altogether, may exist.", "warnings": "The optimiser's points go through the program's interface for dynamics, which can warn of a trajectory's energy whenever the search jumps to an unrelated structure. A real change of electronic state at a given structure shows against its single point, and is then listed as a doubt.", "states": "All of these are r²SCAN+rVV10's, unless a key names another method. An atom's number is its place in the cell, and a bonded neighbour is any atom within about 1.3 times the sum of the covalent radii, which at a saddle can be a mere contact. Energies count from the surface before the step, with any arriving gas far away. An imaginary wavenumber is from DFT's curvature along a direction that the optimiser's model gave, so its size is a lower limit. Where a molecule has no bound empty level, its LUMO is a state of its box. The dipole is the whole cell's, and is positive where its positive end is on top. Lists of vibrations hold the other atoms still, and so can give a smaller imaginary one. Positions are those of the molecule and the atoms that hold it, with the vacuum along +z."}, "known_errors": ["This method's transition states missed our check against measurements: r²SCAN+rVV10 put 18 of 19, mostly of small molecules on silicon and metals, lower against the gas than experiments do, and was off by 0.38 eV on average (76% of their mean size, or 3.7 decades in a rate at 250 °C), and rev-vdW-DF2 by 0.30 eV (59%). A second check judged r²SCAN+rVV10's mean errors by pass marks that we fixed beforehand. Its measurements are mostly of small molecules, and its desorptions mostly of weakly bound ones, near 200 K. The 55 free-energy barriers to desorption from metals were 22% off, mostly too high, which passes, but is no better than guessing one value for all (rev-vdW-DF2 was 30% off, mostly too low, and misses). Without Au and Ag r²SCAN+rVV10's error is 32%, which would miss. The 31 on bare oxides and graphite were 18% off, which passes (rev-vdW-DF2 was 29% off, and misses). The 20 prefactors of desorption were 1.5 decades off, mostly too high, which only just passes, but is no better than guessing one value for all. The 16 free-energy barriers to a first reaction on metals were 26% off, mostly too low, which misses (rev-vdW-DF2 was 26% off, mostly too low, and misses). The 14 free-energy barriers to a layer's decomposition on metals were 51% off, mostly too high, which misses, and is no better than guessing one value for all (rev-vdW-DF2 was 50% off, and misses). The worst was four times too high, in a perfect layer that left its fragments no free site, and 3 more layers gave no value. The 10 chances that a precursor reacts at a collision were 4.2 decades off, too high in 8, which misses, and is no better than guessing one value for all (rev-vdW-DF2 was 4.0 decades off, too high in 8, and misses). About half of those references are our estimates from the dose that saturates a face, whereas the calculation is for its best site. The 12 chances that H₂ or CH₄ reacts at a collision with a metal were 1.6 decades off, too high in 12, which passes (rev-vdW-DF2 was 1.0 decades off, too high in 10, and passes). The 43 full layers' densities were 27% off, which misses. On metals the outcome was right for 42 of 43 molecules that react on heating, and 18 of 27 that leave whole, which misses. Another 5 of its slowest cases hadn't ended. No rate was checked for a precursor of Mo, Ru or Hf, on a native oxide, or for any precursor on a layer.", "Outside the rates, energies are electronic ones, extrapolated to no smearing, with no zero-point, thermal or entropy terms and no spin–orbit coupling. They hold for this slab and coverage, and the slab's size wasn't varied for this case.", "The layer is one small, perfect patch, and its neighbours' rearranging adds noise to every energy. A molecule beside a gap, a step or an earlier loss may go much sooner. One that has made further bonds to the face or to its neighbours, which this layer leaves out, may go much later.", "These are calculated steps on ideal slabs, and no forecast of whether or where a film grows, even where the methods agree. A rule that we built on such steps called 22 of 50 published cases of selective deposition rightly (44%), where always saying “no selectivity” gets 25."], "doubts": ["Some of these results are doubtful; see the notes after them."], "binding": {"reference": "The binding counts from another form of the surface, 0.04 eV below the prepared one in r²SCAN+rVV10, which was met in this search, so that the surface's own rearrangement isn't taken for binding. “The surface alone” below is that form, whose levels and dipole can differ from the prepared one's.", "value": {"quantity": "adsorption energy, which is negative where it binds. With its sign turned it's the barrier to desorption, if none lies in the way of adsorption", "eV": {"r²SCAN+rVV10": -0.21, "optB88-vdW": -0.14, "rev-vdW-DF2": -0.07, "RPBE": 0.54}, "agreement": "The slab's 3 methods with dispersion agree on the sign, and span 0.14 eV, or 67% of r²SCAN+rVV10's value. RPBE, without dispersion, has the opposite sign to r²SCAN+rVV10."}, "held_by": "1 hydrogen bond between its H and the face's O", "shortest_distances_Å": {"its H to the face's O": 2.25}, "states": {"the surface alone": {"bonded_neighbours_Å": {"C125": "H132 1.09, H131 1.09, H130 1.09, C126 1.52", "H131": "C125 1.09"}, "bader_charges_e": {"C125": 0.04, "H131": -0.02}, "work_function_eV": 3.08, "dipole_e_Å": 1.5}, "the free molecule": {"bonded_neighbours_Å": {"O197": "H198 0.96, H199 0.96", "H199": "O197 0.96"}, "bader_charges_e": {"O197": -1.13, "H199": 0.57}, "homo_lumo_gap_eV": {"r²SCAN+rVV10": 7.22}}, "the bound molecule": {"bonded_neighbours_Å": {"C125": "H132 1.09, H131 1.09, H130 1.09, C126 1.52", "H131": "C125 1.09", "O197": "H199 0.96, H198 0.97", "H199": "O197 0.96"}, "bader_charges_e": {"C125": 0.03, "H131": -0.03, "O197": -1.17, "H199": 0.57, "sum over the atoms from the gas": -0.02}, "work_function_eV": 3.24, "dipole_e_Å": 1.36}}, "vibrations": {"method": "r²SCAN+rVV10, harmonic, with imaginary wavenumbers written as negative", "moving_atoms": "H2O", "zero_point_energy_less_the_reactants_eV": 0.07, "wavenumbers_per_cm": [3854, 3711, 1647, 396, 251, 189, 170, 109, 90]}, "positions_Å": "C125 4.99 8.10 16.88; C126 5.48 8.98 15.75; H130 4.18 8.60 17.42; H131 5.79 7.91 17.61; H132 4.60 7.16 16.49; O197 6.31 5.23 17.46; H198 6.05 4.97 16.56; H199 5.78 6.02 17.62"}, "reactions": [{"sort": "the group's replacement by the co-reactant", "equation": "C₄H₇O* + H₂O → butanal + OH*", "reacting_bonds": {"where_the_path's_search_began": "at a Mo atom bonded to ten Mo, for the second molecule that was tried", "bonds_to_form": ["H198–C139"], "bonds_to_break": ["O197–H198"], "pairs_that_the_search_drew_together": ["O197–Mo81"], "bonds_free_to_break_or_stay": ["O141–Mo70", "O141–Mo75", "O141–Mo80"]}, "outcome": "One saddle was found on the path. The product has a lower form, which a learned potential found and DFT relaxed, and the way to it wasn't calculated.", "doubts": ["Some of these results are doubtful; see the notes after them."], "reference": "Its energies count from another form of the surface, 0.04 eV below the prepared one in r²SCAN+rVV10.", "values": [{"quantity": "barrier, from the bound molecule to the highest saddle", "eV": {"r²SCAN+rVV10": 0.62, "optB88-vdW": 0.67, "rev-vdW-DF2": 0.6, "RPBE": 0.73}, "agreement": "The slab's 3 methods with dispersion span 0.07 eV, or 11% of r²SCAN+rVV10's value."}, {"quantity": "energy of the highest saddle, from the reactants apart", "eV": {"r²SCAN+rVV10": 0.41, "optB88-vdW": 0.53, "rev-vdW-DF2": 0.52, "RPBE": 1.27}, "agreement": "The slab's 3 methods with dispersion agree on the sign, and span 0.12 eV, or 29% of r²SCAN+rVV10's value. RPBE, without dispersion, has the same sign as r²SCAN+rVV10."}, {"quantity": "reaction energy with all the products on the surface, from the reactants apart", "eV": {"r²SCAN+rVV10": -0.67, "optB88-vdW": -0.59, "rev-vdW-DF2": -0.55, "RPBE": 0.18}, "agreement": "The slab's 3 methods with dispersion agree on the sign, and span 0.12 eV, or 18% of r²SCAN+rVV10's value. RPBE, without dispersion, has the opposite sign to r²SCAN+rVV10."}, {"quantity": "reaction energy with the by-product in the gas, from the reactants apart", "eV": {"r²SCAN+rVV10": 0.09, "optB88-vdW": 0.19, "rev-vdW-DF2": 0.05, "RPBE": -1.26}, "agreement": "The slab's 3 methods with dispersion agree on the sign, and span 0.14 eV, about a value near zero. RPBE, without dispersion, has the opposite sign to r²SCAN+rVV10."}, {"quantity": "the same, with the product in its settled form", "eV": {"r²SCAN+rVV10": -0.05, "optB88-vdW": 0.12, "rev-vdW-DF2": -0.02, "RPBE": -1.25}, "agreement": "The slab's 3 methods with dispersion disagree on the sign, and span 0.17 eV, about a value near zero. RPBE, without dispersion, has the same sign as r²SCAN+rVV10."}, {"quantity": "desorption energy of the by-product, which includes the surface's relaxation afterwards, with no barrier searched for", "eV": {"r²SCAN+rVV10": 0.75, "optB88-vdW": 0.78, "rev-vdW-DF2": 0.6, "RPBE": -1.44}, "agreement": "The slab's 3 methods with dispersion agree on the sign, and span 0.18 eV, or 24% of r²SCAN+rVV10's value. RPBE, without dispersion, has the opposite sign to r²SCAN+rVV10."}], "states": [{"state": "the path's start", "is": "a minimum", "energy_eV": 0.24, "lengths_Å": {"H198–C139": 2.0, "O197–H198": 0.99, "O197–Mo81": 2.35, "O141–Mo70": 2.19, "O141–Mo75": 2.8, "O141–Mo80": 2.14}, "other_bonds_since_the_reactants": "Mo80–O197 formed"}, {"state": "the saddle", "is": "a saddle", "energy_eV": 0.41, "lengths_Å": {"H198–C139": 1.46, "O197–H198": 1.18, "O197–Mo81": 2.27, "O141–Mo70": 2.2, "O141–Mo75": 2.95, "O141–Mo80": 2.16}, "angles_deg": {"O197–H198–C139": 161}, "imaginary_wavenumber_per_cm": 1176, "bonded_neighbours_Å": {"Mo70": "O93 2.13, O141 2.20, 10 Mo at 2.64 to 3.13", "Mo75": "O189 2.15, 10 Mo at 2.57 to 3.11", "Mo80": "O141 2.16, O197 2.21, 10 Mo at 2.60 to 3.22", "Mo81": "O197 2.27, 10 Mo at 2.61 to 3.27", "C139": "H147 1.10, C140 1.39, C138 1.51", "O141": "C140 1.29, Mo80 2.16, Mo70 2.20", "O197": "H199 0.98, H198 1.18, Mo80 2.21, Mo81 2.27", "H198": "O197 1.18"}, "bader_charges_e": {"Mo70": 0.48, "Mo75": 0.33, "Mo80": 0.42, "Mo81": 0.15, "C139": -0.19, "O141": -1.27, "O197": -1.24, "H198": 0.48}, "work_function_eV": 3.03, "dipole_e_Å": 1.53}, {"state": "the path's end", "is": "a minimum", "energy_eV": -0.67, "lengths_Å": {"H198–C139": 1.09, "O197–H198": 2.27, "O197–Mo81": 2.12, "O141–Mo70": 2.19, "O141–Mo75": 2.86, "O141–Mo80": 2.14}, "bonded_neighbours_Å": {"Mo70": "O93 2.14, O141 2.19, 10 Mo at 2.64 to 3.12", "Mo75": "O189 2.16, 10 Mo at 2.57 to 3.12", "Mo80": "O197 2.12, O141 2.14, 10 Mo at 2.59 to 3.23", "Mo81": "O197 2.12, 10 Mo at 2.62 to 3.26", "C139": "H198 1.09, H147 1.10, C140 1.48, C138 1.53", "O141": "C140 1.27, Mo80 2.14, Mo70 2.19", "O197": "H199 0.97, Mo81 2.12, Mo80 2.12", "H198": "C139 1.09"}, "bader_charges_e": {"Mo70": 0.46, "Mo75": 0.33, "Mo80": 0.5, "Mo81": 0.27, "C139": 0.04, "O141": -1.25, "O197": -1.21, "H198": 0.05}, "work_function_eV": 3.0, "dipole_e_Å": 1.56, "other_bonds_since_the_reactants": "Mo80–O197 formed"}, {"state": "the surface after the step", "is": "a minimum", "lengths_Å": {"O197–Mo81": 2.16}, "bonded_neighbours_Å": {"Mo70": "O93 2.11, 10 Mo at 2.57 to 3.09", "Mo75": "O189 2.12, 10 Mo at 2.47 to 3.18", "Mo80": "O197 2.08, 10 Mo at 2.47 to 3.16", "Mo81": "O197 2.16, 10 Mo at 2.65 to 3.27", "O197": "H199 0.97, Mo80 2.08, Mo81 2.16"}, "bader_charges_e": {"Mo70": 0.3, "Mo75": 0.32, "Mo80": 0.3, "Mo81": 0.26, "O197": -1.23}, "work_function_eV": 3.17, "dipole_e_Å": 1.41, "other_bonds_since_the_reactants": "Mo80–O197 formed, and Mo79–O165 parted"}, {"state": "the leaving gas", "is": "a molecule of C₄H₈O", "lengths_Å": {"H198–C139": 1.1}, "bonded_neighbours_Å": {"C139": "H198 1.10, H147 1.10, C140 1.50, C138 1.52", "O141": "C140 1.20", "H198": "C139 1.10"}, "bader_charges_e": {"C139": 0.01, "O141": -1.17, "H198": 0.01}, "homo_lumo_gap_eV": {"r²SCAN+rVV10": 4.53}}, {"state": "the settled product", "bonded_neighbours_Å": {"Mo70": "O93 2.11, 10 Mo at 2.57 to 3.10", "Mo75": "O189 2.12, 10 Mo at 2.47 to 3.18", "Mo80": "O197 2.07, 10 Mo at 2.47 to 3.14", "Mo81": "O197 2.21, 10 Mo at 2.61 to 3.17", "O197": "H199 0.96, Mo80 2.07, Mo81 2.21, Mo85 2.23"}, "bader_charges_e": {"Mo70": 0.3, "Mo75": 0.31, "Mo80": 0.25, "Mo81": 0.22, "O197": -1.25}, "work_function_eV": 3.09, "dipole_e_Å": 1.48}], "vibrations_at_its_top": {"method": "r²SCAN+rVV10, harmonic, with imaginary wavenumbers written as negative", "moving_atoms": "C4H9O2", "zero_point_energy_less_the_reactants_eV": -0.04, "wavenumbers_per_cm": [3352, 3097, 3085, 3055, 3030, 3019, 3015, 2978, 1584, 1497, 1488, 1478, 1473, 1396, 1354, 1328, 1321, 1281, 1251, 1238, 1126, 1079, 1037, 986, 941, 908, 816, 767, 689, 637, 540, 439, 420, 362, 334, 318, 264, 222, 191, 172, 150, 88, 72, 41, -1182]}, "positions_Å": {"the saddle": "Mo70 3.41 5.88 12.60; Mo75 5.62 3.75 12.55; Mo80 3.09 3.19 12.67; Mo81 2.65 0.52 12.56; C137 4.57 4.18 18.43; C138 4.13 2.95 17.63; C139 4.01 3.18 16.14; C140 3.57 4.38 15.61; O141 3.41 4.53 14.33; H142 5.50 4.59 18.04; H143 4.72 3.93 19.48; H144 3.82 4.98 18.39; H145 4.85 2.14 17.80; H146 3.19 2.58 18.04; H147 4.74 2.70 15.49; H148 3.25 5.22 16.22; O197 2.60 1.88 14.39; H198 3.14 2.34 15.33; H199 1.65 1.73 14.58", "the surface after the step": "Mo70 3.36 5.87 12.49; Mo75 5.56 3.78 12.62; Mo80 3.15 3.22 12.60; Mo81 2.64 0.51 12.62; O197 2.68 1.98 14.21; H199 1.85 2.03 14.70"}, "notes_on_the_results": {"doubts": ["The path's start lies 0.45 eV above the adsorbed complex. No path up to it was converged, so a higher saddle may lie there."]}}], "rates": {"about": "Rates are by transition-state theory, from each named method's energies on r²SCAN+rVV10's structures, with a value for each temperature. The spread is the range of the methods' logarithms. rev-vdW-DF2 and optB88-vdW are close kin, so their agreement shows little. Gases are ideal, with their translation, rigid rotation, symmetry number and spin. Calculated vibrations are r²SCAN+rVV10's harmonic ones, of the whole molecule and of the surface's light atoms that it engages. A small imaginary one counts as real, and any under 50 cm⁻¹ is raised to that. Every site is taken to cover 0.2 nm², to match the calculated one, to ignore its neighbours and to trap each molecule that strikes it while it's empty. Desorption follows from that by detailed balance. “At once” marks a constant over kT/h, about 10¹³ s⁻¹, where this theory fails and no spread is given. A reaction's rate is how fast an unreacted site is converted for good, if that were its only reaction. A layer's group that leaves as a molecule counts as lost only once it's in the gas. The rate includes the wait for a molecule, so it can't exceed the collisions, and methods that all reach that limit may still differ on the barrier. Tunnelling, other conformers and a weakly bound molecule's free gliding are left out, so the spread isn't the whole error. These are single steps on an ideal face, and not rates of growth.", "celsius": [150, 250, 350, 450], "gas_pressure_Pa": 10, "log10_collisions_with_a_site_per_second": [4.8, 4.7, 4.7, 4.7], "the_whole_molecule": {"vibrations": "calculated", "entropy_of_adsorption_J_per_mol_K_at_250_C_and_1_bar": -121, "desorption": {"log10_rate_constant_per_second": {"r²SCAN+rVV10": ["at once", "at once", "at once", "at once"], "rev-vdW-DF2": ["at once", "at once", "at once", "at once"], "optB88-vdW": ["at once", "at once", "at once", "at once"]}}, "log10_share_of_sites_taken_if_it_did_not_react": {"r²SCAN+rVV10": [-8.9, -9.2, -9.4, -9.5], "rev-vdW-DF2": [-10.5, -10.5, -10.4, -10.4], "optB88-vdW": [-9.7, -9.9, -9.9, -10.0], "spread": [1.6, 1.3, 1.0, 0.9]}}, "reactions": [{"equation": "C₄H₇O* + H₂O → butanal + OH*", "vibrations": "calculated", "over_its_transition_state_from_the_bound_molecule": {"log10_prefactor_per_second_at_250_C": 10.8, "arrhenius_activation_energy_eV_at_250_C": {"r²SCAN+rVV10": 0.47, "rev-vdW-DF2": 0.44, "optB88-vdW": 0.51}, "log10_rate_constant_per_second": {"r²SCAN+rVV10": [5.2, 6.3, 7.0, 7.5], "rev-vdW-DF2": [5.5, 6.5, 7.2, 7.7], "optB88-vdW": [4.7, 5.8, 6.6, 7.2], "spread": [0.8, 0.7, 0.6, 0.5]}}, "log10_reverse_rate_constant_per_second": {"r²SCAN+rVV10": [1.7, 3.8, 5.3, 6.4], "rev-vdW-DF2": [1.8, 3.9, 5.4, 6.4], "optB88-vdW": [1.1, 3.4, 5.0, 6.1], "spread": [0.7, 0.5, 0.4, 0.3]}, "desorption_of_its_by_product": {"log10_prefactor_per_second_at_250_C": 18.7, "arrhenius_activation_energy_eV_at_250_C": {"r²SCAN+rVV10": 0.64, "optB88-vdW": 0.67}, "log10_rate_constant_per_second": {"r²SCAN+rVV10": [11.1, 12.6, "at once", "at once"], "rev-vdW-DF2": [12.9, "at once", "at once", "at once"], "optB88-vdW": [10.7, 12.3, "at once", "at once"], "spread": [2.2, null, null, null]}}, "log10_chance_that_a_colliding_molecule_reacts_before_it_leaves": {"r²SCAN+rVV10": [-8.4, -7.6, -7.0, -6.6], "rev-vdW-DF2": [-9.7, -8.7, -7.9, -7.3], "optB88-vdW": [-9.8, -8.8, -8.0, -7.4], "spread": [1.4, 1.2, 1.0, 0.8]}, "log10_rate_per_site_per_second": {"r²SCAN+rVV10": [-3.7, -2.9, -2.3, -1.9], "rev-vdW-DF2": [-5.0, -3.9, -3.2, -2.7], "optB88-vdW": [-5.1, -4.0, -3.3, -2.7], "spread": [1.4, 1.1, 1.0, 0.8]}}]}, "notes_on_the_results": {"doubts": ["The layer is crowded, in that its weakest molecule gains 1.8 eV less than a lone one in r²SCAN+rVV10. Any one molecule's loss can relieve that, so a fast loss may only thin the layer."]}, "run_times": ["r²SCAN+rVV10 relaxation, with the learned potential PET-MAD choosing the steps, 6 runs (186 to 199 atoms): 262 to 527 s each on 16 vCPUs (AMD EPYC, Intel Xeon).", "r²SCAN+rVV10 single point, with a search for lower electronic states, 9 runs (186 to 199 atoms): 1,270 to 3,114 s each on 16 vCPUs (AMD EPYC).", "r²SCAN+rVV10 relaxation of a molecule in the DFT code, with the learned potential PET-MAD choosing the steps, 2 runs (3 to 13 atoms): 14 to 42 s each on 8 vCPUs (AMD EPYC, Intel Xeon).", "r²SCAN+rVV10 single point of a molecule in the DFT code, with a search for lower electronic states, 2 runs (3 to 13 atoms): 15 to 37 s each on 8 vCPUs (AMD EPYC, Intel Xeon).", "search for the step's paths with the learned potential PET-MAD and D3(BJ) (199 atoms): 6,656 s on 32 vCPUs (AMD EPYC).", "r²SCAN+rVV10 search for saddles and their ends in the DFT code, with the learned potential PET-MAD choosing the steps (199 atoms): 5,229 s on 16 vCPUs (AMD EPYC).", "anneals by molecular dynamics, and relaxations with a learned potential, and not DFT (186 atoms): 38 s on one shared H100.", "rev-vdW-DF2 single point, with a search for lower electronic states, 2 runs (186 to 196 atoms): 819 to 1,014 s each on 16 vCPUs (AMD EPYC, Intel Xeon).", "optB88-vdW single point, with a search for lower electronic states, 2 runs (186 to 196 atoms): 1,020 to 1,339 s each on 16 vCPUs (Intel Xeon).", "RPBE single point, with a search for lower electronic states, 2 runs (186 to 196 atoms): 686 to 1,335 s each on 16 vCPUs (AMD EPYC).", "rev-vdW-DF2 single point of a molecule in the DFT code, with a search for lower electronic states, 2 runs (3 to 13 atoms): 9 to 21 s each on 8 vCPUs (AMD EPYC).", "optB88-vdW single point of a molecule in the DFT code, with a search for lower electronic states, 2 runs (3 to 13 atoms): 16 to 20 s each on 8 vCPUs (AMD EPYC).", "RPBE single point of a molecule in the DFT code, with a search for lower electronic states, 2 runs (3 to 13 atoms): 6 to 12 s each on 8 vCPUs (AMD EPYC).", "rev-vdW-DF2 single points on 4 structures in the DFT code, with a search for lower electronic states (199 atoms): 3,036 s on 16 vCPUs (AMD EPYC).", "optB88-vdW single points on 4 structures in the DFT code, with a search for lower electronic states (199 atoms): 2,551 s on 16 vCPUs (AMD EPYC).", "RPBE single points on 4 structures in the DFT code, with a search for lower electronic states (199 atoms): 2,446 s on 16 vCPUs (AMD EPYC).", "r²SCAN+rVV10 force constants by finite differences in the DFT code, 8 runs (186 to 199 atoms): 739 to 12,100 s each on 16 vCPUs (AMD EPYC, Intel Xeon).", "r²SCAN+rVV10 force constants by finite differences in the DFT code, 2 runs (3 to 13 atoms): 57 to 332 s each on 8 vCPUs (AMD EPYC)."]}